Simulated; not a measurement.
{"formula": "Rb2TiSe3", "space_group": "P-1", "property": "orbital make-up of the electronic states", "method": {"name": "r²SCAN+rVV10, with Löwdin's projections of the states", "program": "our DFT code", "known_error": "In our tests on 61 crystals, our DFT code and VASP agreed within 0.05 eV on a centre and 1 point on a share nine times in ten, but another choice of orbitals often changes a share by 10 to 60% of itself, and typically moves a centre by 0.1 eV, or by 0.3 for an early metal's d and 0.7 for a metal's p."}, "notes": ["Our DFT code projects the states on free atoms' orbitals, made orthogonal by Löwdin's method, and our own script averages over energy, so counts and shares are approximate.", "A shell's centre is the mean energy of the middle 80% of its filled states, over all its element's atoms, and its marks are the means around their 10% and 90% points. Its count includes its share of the bonds, so a formally empty shell has one too.", "Energies are from the valence-band top, and states are counted down to −17 eV. A shell may have gaps between its marks, so its centre is a mean and needn't be a level. Weight in a distant band can pull a mark far out, and the centre too.", "The shares of the highest filled and the lowest empty state are means over any states that are degenerate with them. Those within 0.3 eV can differ, since a flatter band nearby can outweigh that state.", "The rest of the states lies in shells that aren't named, such as most elements' outer s, or in no orbital, as between the atoms. Most metals' empty p shells aren't projected on, so their neighbours' counts and shares take in part of that weight.", "These states are calculated without spin–orbit coupling, which would split Rb 4p and Se 4p.", "The remaining notes are on the crystal's structure and ground state.", "The gap in r²SCAN+rVV10 is typically 20 to 30% too narrow, by our tests."], "structure": {"cell": {"a": 7.121, "b": 7.641, "c": 8.923, "alpha": 72.8, "beta": 69.95, "gamma": 66.08}, "sites": [["Rb", "2i", 0.0867, 0.1954, 0.1373], ["Rb", "2i", 0.3467, 0.5449, 0.3117], ["Ti", "2i", 0.3701, 0.0562, 0.6809], ["Se", "2i", 0.1635, 0.3722, 0.7259], ["Se", "2i", 0.2759, 0.949, 0.491], ["Se", "2i", 0.3825, 0.8242, 0.918]], "relaxed_in": "r²SCAN+rVV10", "starting_structure": "a guess, made by putting other elements into another crystal's structure, and relaxing or resizing it with learned potentials"}, "values": {"filled_shells": {"Rb 4p": {"electrons_per_atom": 6.0, "centre_eV": -10.15, "lower_mark_eV": -10.4, "upper_mark_eV": -10.0}, "Ti 3d": {"electrons_per_atom": 2.7, "centre_eV": -1.63, "lower_mark_eV": null, "upper_mark_eV": -0.9}, "Se 4p": {"electrons_per_atom": 4.9, "centre_eV": -1.35, "lower_mark_eV": -2.6, "upper_mark_eV": -0.3}}, "shares_within_0.3_eV_of_the_valence_band_top_percent": {"Se 4p": 96, "Ti 3d": 2, "the rest": 2}, "shares_within_0.3_eV_of_the_conduction_band_bottom_percent": {"Ti 3d": 85, "Se 4p": 7, "the rest": 9}, "shares_of_the_highest_filled_state_percent": {"Se 4p": 97, "Ti 3d": 1, "the rest": 2}, "shares_of_the_lowest_empty_state_percent": {"Ti 3d": 85, "Se 4p": 6, "the rest": 8}}, "ground_state": {"method": "r²SCAN+rVV10", "program": "our DFT code", "energy_above_hull_meV_per_atom": 16, "magnetic_order": "none"}, "notes_on_the_results": {"notes": ["Part of Ti 3d lies far down, among the s bands, which pull its lower mark down to −5.0 eV, so that isn't given as a value.", "The highest energy at which Rb 4p holds most of the states is −9.87 eV, and the next band begins 6.60 eV above that.", "The remaining notes are on the crystal's structure and ground state.", "The crystal lies 16 meV per atom above another structure of this formula, one from Alexandria in space group C2/c."]}, "run_times": {"this_property": ["Our DFT code, r²SCAN+rVV10 single point with density of states (12 atoms, 48 k-points, 504-point k-mesh for the density of states): 1.9 min on 16 vCPUs (Intel Xeon)."]}}